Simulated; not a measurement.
{"formula": "GaAl3P4", "space_group": "P-43m", "property": "pair of antisites", "of": {"defect": "Al and Ga on each other's sites", "charge": 0}, "method": {"name": "r²SCAN supercell, relaxed in a fixed cell", "program": "dft", "known_error": "It wasn't checked against measurement; in seven tests a larger cell changed it by up to 0.34 eV, and may change it by more where the two atoms aren't neighbours or leave their sites."}, "notes": ["Two nearby atoms of unlike elements, from among Al and Ga, were exchanged in a supercell of 64 atoms that repeats every 10.9 Å, and all atoms were relaxed in the fixed cell.", "Only the neutral defect was calculated, though in a crystal with a gap a charged one may cost less.", "The remaining notes are on the crystal's structure and ground state.", "The gap in r²SCAN is typically 20 to 30% too narrow, by our tests."], "structure": {"cell": {"a": 5.474}, "sites": [["Ga", "1a", 0, 0, 0], ["Al", "3c", 0, 0.5, 0.5], ["P", "4e", 0.2502, 0.2502, 0.2502]], "relaxed_in": "r²SCAN", "starting_structure": "an ordered model of a disordered alloy, made by putting other elements into a structure from the Materials Project or the Crystallography Open Database and relaxing it with the learned potential PET-OMat"}, "values": {"energy_to_exchange_two_nearby_atoms_eV": -0.01}, "ground_state": {"method": "r²SCAN", "program": "dft", "energy_above_hull_meV_per_atom": 3, "magnetic_order": "none"}, "notes_on_the_results": {"notes": ["The pair is Al–Ga (3.87 Å), whose exchange takes −0.01 eV. Since that is below zero, the crystal is lower with some atoms exchanged than in this order.", "The mean distance to the atoms that were nearest to each site goes from 2.37 to 2.37 Å with Ga on Al's site (4 P) and from 2.37 to 2.37 Å with Al on Ga's site (4 P).", "The crystal's gap in r²SCAN is 1.94 eV, and the swap leaves no level deep in it, and no free electrons or holes.", "A learned potential (PET-OMat) gave DFT its first guess, and found no other low minimum by pushing the atoms around this pair, leaving aside any in which it goes back."]}, "run_times": {"this_property": ["The learned potential PET-OMat, relaxations of a supercell with an antisite pair (64 atoms, 1 defect position): 19 s on 16 vCPUs (AMD EPYC).", "r²SCAN relaxation in a fixed cell, 2 runs (64 atoms, 4 k-points, 3 steps): 10 to 13 s each on 16 vCPUs (AMD EPYC).", "r²SCAN single point, 3 runs (64 atoms): from 18 s (4 k-points, spin-polarised) to 30 s (3×3×3 k-mesh) on 16 vCPUs (AMD EPYC), summing to 71 s.", "r²SCAN single point, 2 runs (8 atoms): 3 s (32 k-points) and 8 s (6×6×6 k-mesh) on 4 vCPUs (AMD EPYC).", "Together these used 31 vCPU-minutes.", "Its runs, timed or not, include those on the perfect crystal."]}}